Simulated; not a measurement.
{"formula": "Y2CoNi3As4", "space_group": "P-4m2", "property": "magnetocrystalline anisotropy and orbital moments", "method": {"name": "r²SCAN with spin–orbit coupling, in the projected form, by second variation, summed by tetrahedra", "program": "dft", "known_error": "On 20 ferromagnetic metals in our tests, given their measured structures and orders, it had the measured easy direction for 16 and the anisotropy constant within a factor of two for 10, but another order can reverse its sign. r²SCAN has no unique form for spins that can tilt. On 60 random magnets with small cells, in the DFT code but with smearing, older PAW data and coarser k-meshes, the spin–orbit part in its multicollinear form, which we trust less, differed from the projected form's by a median of 21%, and had the other sign for 6. In the projected form, second variation came within 10% of self-consistent runs for 56 of the 58 of those that had both."}, "notes": ["The anisotropy is for 0 K, and includes the dipolar energy. We haven't tested the orbital moments against measurements.", "An element's sites are numbered as they come in the structure.", "The remaining notes are on the crystal's structure and ground state.", "r²SCAN puts the magnetic metals Cr, Fe and Co too low in energy beside many of their compounds, so one that has been made can seem unstable, most of all where that element is among its competing phases.", "r²SCAN can give a metal moments that are too large, or that the real one lacks, and can choose the wrong order."], "caution": "The crystal's structure or ground state is in some doubt; see the notes after the results.", "values": {"anisotropy_constant_MJ_per_m3": 0.094, "anisotropy_energy_meV_per_magnetic_atom": 0.093, "easy_axis": "c", "direction_is_clear_of_the_k_point_error": true, "spin_magnetisation_T": 0.11, "orbital_moments_μB": {"spins along c": {"Y": -0.003, "Co": 0.063, "Ni1": 0.025, "Ni2": 0.002}, "spins along a": {"Y": -0.004, "Co": 0.053, "Ni1": 0.008, "Ni2": 0.003}}}, "structure": {"cell": {"a": 4.102, "c": 9.451}, "sites": [["Y", "2g", 0, 0.5, 0.2476], ["Co", "1a", 0, 0, 0], ["Ni", "1b", 0.5, 0.5, 0], ["Ni", "2g", 0, 0.5, 0.6209], ["As", "1c", 0.5, 0.5, 0.5], ["As", "1d", 0, 0, 0.5], ["As", "2g", 0, 0.5, 0.8664]], "relaxed_in": "r²SCAN", "starting_structure": "a calculated one from the Alexandria database"}, "ground_state": {"method": "r²SCAN", "program": "dft", "energy_above_hull_meV_per_atom": 65, "magnetic_order": "ferromagnetic", "kind_of_order_is_decided_in_this_method": false}, "notes_on_the_results": {"notes": ["Spin–orbit coupling is added to the collinear state by second variation. In r²SCAN the spin moments within atomic spheres are Co 1.39, Ni1 0.33 μB. The magnetic atoms are taken to be those of Co.", "The easy axis is c. Spins at right angles to it, along a, cost 0.093 meV per magnetic atom more, so K = 0.094 MJ/m³, to within about 0.014 from the k-points and how they are summed.", "In meV per magnetic atom, the energy along a less that along c is made of +0.105 from spin–orbit coupling in second variation with smearing, +0.002 from removing the smearing and −0.013 from the dipolar fields between the atoms (without a sample's shape). Half the change in each element's spin–orbit energy is Y −0.006, Co +0.050, Ni +0.061, As −0.003. That splits what two elements cause together equally between them, and would add up to the first part if second order were exact.", "Orbital moments are means over a site's atoms, projected on orthogonalised (Löwdin) atomic orbitals, in second variation, and positive where parallel to the atom's spin.", "The anisotropy field 2|K|/M would be 2.09 T and the hardness 3.04, but no field, magnetic hardness or energy product is given as a value where μ₀M is under 0.2 T.", "The dipolar part is summed over the spin density of the run without spin–orbit coupling. It leaves out each atom's field on itself, taking an atom to be all the points that lie nearest to it. With touching spheres as the atoms, it would be −0.015 meV per magnetic atom, in place of −0.013.", "In its projected form, r²SCAN sees the spin density only along the direction that is being tested, so a tilt of the spins away from that direction has no exchange field.", "The finest k-mesh has 2,592 points. The directions' energies are summed on it by tetrahedra, which have no smearing but converge more slowly with the k-mesh. The density, the spin and orbital moments and the elements' shares have a Gaussian smearing of 0.1 eV. The PAW data and the cutoff, of 561 eV, are the defaults of the DFT code.", "The remaining notes are on the crystal's structure and ground state.", "The magnetic order is undecided, since the lowest states are too close to rank with confidence."]}, "run_times": {"this_property": ["r²SCAN single point (10 atoms, 324 k-points, spin-polarised): 33 s on 4 vCPUs (Intel Xeon).", "NumPy and SciPy, dipolar sum over the spin density: 5 s on 4 vCPUs (Intel Xeon).", "r²SCAN single point with force-theorem magnetic anisotropy, continued from the converged state (10 atoms, 324 k-points, 2,592-point k-mesh for the non-self-consistent bands, spin-polarised): 5.4 min on 4 vCPUs (Intel Xeon).", "Together these used 24 vCPU-minutes."]}}